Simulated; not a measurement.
{"formula": "Y2S3", "space_group": "P2_1/m", "property": "refractive index and optical absorption", "method": {"name": "r²SCAN by independent particles, moved to HSE06's gap, without excitons, local fields, phonons or spin–orbit coupling", "program": "dft", "known_error": "In our tests on 54 crystals with direct gaps over 1.2 eV, it missed the refractive index measured below the gap by 3% on average, while Abbe numbers were about a quarter too high, and absorption near the edge was often only half the measured."}, "notes": ["The onsets share the error of HSE06's gap. In our tests on 150 semiconductors to which it gave 1 to 4 eV, HSE06 missed the measured gap by 0.3 eV on average, and was up to about 1 eV too narrow in ionic ones.", "The remaining notes are on the crystal's structure and ground state.", "A real form can lie above another if it is made at high pressure or temperature. DFT can also misrank two forms, as r²SCAN puts rutile above anatase, and hcp Co above bcc.", "The gap in r²SCAN is typically 20 to 30% too narrow, by our tests."], "caution": "The crystal's structure or ground state is in some doubt; see the notes after the results.", "structure": {"cell": {"a": 10.201, "b": 4.033, "c": 17.646, "beta": 98.63}, "sites": [["Y", "2e", 0.013, 0.25, 0.101], ["Y", "2e", 0.3112, 0.25, 0.4798], ["Y", "2e", 0.3126, 0.25, 0.7796], ["Y", "2e", 0.3757, 0.25, 0.0699], ["Y", "2e", 0.6702, 0.25, 0.7185], ["Y", "2e", 0.9513, 0.25, 0.3852], ["S", "2e", 0.1323, 0.25, 0.9687], ["S", "2e", 0.1816, 0.25, 0.3184], ["S", "2e", 0.2306, 0.25, 0.6273], ["S", "2e", 0.4484, 0.25, 0.9248], ["S", "2e", 0.4928, 0.25, 0.2319], ["S", "2e", 0.5491, 0.25, 0.5757], ["S", "2e", 0.7897, 0.25, 0.8687], ["S", "2e", 0.8619, 0.25, 0.2177], ["S", "2e", 0.8844, 0.25, 0.5327]], "relaxed_in": "r²SCAN", "starting_structure": "a measured one from the Crystallography Open Database"}, "values": {"refractive_index_at_long_wavelengths": 2.42, "electronic_permittivity": 5.87, "refractive_index_at_589_nm": 2.56, "refractive_index_at_589_nm_by_polarisation": {"along c": 2.54, "along b": 2.56, "perpendicular to the bc plane": 2.58}, "birefringence_at_long_wavelengths": 0.026, "birefringence_at_589_nm": 0.04, "abbe_number": null, "onset_of_direct_absorption_at_1_per_μm_eV": 3.1, "onset_above_band_gap_eV": 0.72, "onset_of_direct_absorption_at_10_per_μm_eV": 3.66, "direct_absorption_at_589_nm_per_μm": 0, "efficiency_of_an_ideal_solar_cell_0.5_μm_thick_by_direct_absorption_percent": 4.1}, "measured": ["Measured: refractive index 2.61 (at 589 nm, only one index listed).", "Measured: refractive index 2.61 (at 589 nm)."], "ground_state": {"method": "r²SCAN", "program": "dft", "energy_above_hull_meV_per_atom": 9, "magnetic_order": "none"}, "notes_on_the_results": {"notes": ["Every transition is moved up by 0.51 eV, which makes the least direct gap 2.38 eV, as in HSE06. That is also its band gap.", "The transition across r²SCAN's least direct gap, at Γ, is forbidden or nearly so: its Kane energy 2|p|²/m is under 0.01 eV. The first transition at that point whose mean Kane energy is 1 eV or more lies 1.17 eV higher.", "Direct absorption that is under 1 per μm, but can still matter in a thick piece, begins at the least direct gap of 2.38 eV.", "Some polarisation reaches 1 per μm at 3.01 eV, and at 3.24 eV all of them do, a spread of 0.23 eV. The first polarisation lies nearly perpendicular to the bc plane and the last nearly perpendicular to the ab plane, 78° apart.", "Up to 9 eV, the mean ε₂, smoothed, has a peak of 9.1 at 6.8 eV.", "The mean index rises by 0.1249 from 656 to 486 nm, for an Abbe number of 12.5, which doesn't count, since the crystal absorbs at or near those wavelengths.", "Sunlight (AM1.5G) offers 7.7 mA/cm² above the band gap of 2.38 eV, of which a film 500 nm thick on a mirror, with no reflection at its front, absorbs 2.2. With only the radiative loss of a perfect absorber with that gap, a film's efficiency would be 4.1%.", "The remaining notes are on the crystal's structure and ground state.", "The crystal lies 9 meV per atom above another structure of this formula, one built by analogy with a form of Tm₂S₃, in space group Ia-3."]}, "run_times": {"this_property": ["HSE06 single point (30 atoms, 18 k-points): 19 s on 32 vCPUs (AMD EPYC).", "r²SCAN single point with independent-particle optics, 2 runs (30 atoms, 24 k-points): 20 s (1 k-point for the optics, 111 empty bands) and 7.0 min (192 empty bands) on 16 vCPUs (AMD EPYC).", "Together these used 2.1 vCPU-hours."]}}